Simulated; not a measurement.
{"formula": "La2InGa2", "space_group": "C2/m", "property": "plasma frequency and Fermi velocity", "method": {"name": "r²SCAN", "program": "The DFT code and BoltzTraP2 26.3.1", "known_error": "In our tests on 28 metals, its plasma frequencies missed the measured ones by 13% in the median and were mostly too high, most of all in the magnets Fe and FeSn, at 1.7 and 2.6 times the measured."}, "notes": ["BoltzTraP2 interpolated the bands from 2317 irreducible k-points. The sums over the Fermi surface are at 300 K, without spin–orbit coupling. The plasma frequency is Drude's, unscreened. All electrons are taken to have one mean free path λ, which isn't calculated. Correlations that make electrons heavier are left out.", "These are the figures of the magnetic order that is given, and can change much with that order.", "The remaining notes are on the crystal's structure and ground state.", "r²SCAN can give a metal moments that are too large, or that the real one lacks, and can choose the wrong order."], "caution": "The crystal's structure or ground state is in some doubt; see the notes after the results.", "values": {"plasma_frequency_eV": 1.32, "rms_fermi_velocity_1e5_m_per_s": 2.17, "resistivity_times_mean_free_path_1e-16_ohm_m2": 69.5, "lowest_plasma_frequency_eV": 1.27, "highest_plasma_frequency_eV": 1.38, "resistivity_times_mean_free_path_along_best_axis_1e-16_ohm_m2": 63.9, "resistivity_times_mean_free_path_along_worst_axis_1e-16_ohm_m2": 80.0}, "structure": {"cell": {"a": 11.641, "b": 4.639, "c": 11.151, "beta": 118.26}, "sites": [["La", "4i", 0.0049, 0, 0.1809], ["La", "4i", 0.183, 0, 0.596], ["In", "4i", 0.2822, 0, 0.1479], ["Ga", "4i", 0.369, 0, 0.9399], ["Ga", "4i", 0.4804, 0, 0.6088]], "relaxed_in": "r²SCAN", "starting_structure": "a calculated one from the Alexandria database"}, "ground_state": {"method": "r²SCAN", "program": "dft", "energy_above_hull_meV_per_atom": 61, "magnetic_order": "antiferromagnetic", "kind_of_order_is_decided_in_this_method": false}, "notes_on_the_results": {"notes": ["The plasma frequency is 1.38 eV along b, 1.30 normal to the bc plane and 1.27 along c, with a root mean square of 1.32. On their own k-mesh, these sums have 0.38 states per eV and atom at the Fermi level.", "The resistivity times λ is 63.9 × 10⁻¹⁶ Ω m² at 2° from a, 66.5 along b and 80.0 at 2° from the normal to the ab plane, with a harmonic mean of 69.5.", "The remaining notes are on the crystal's structure and ground state.", "Another structure of this formula, one from Alexandria in space group Cmmm, lies 37 meV per atom below the crystal.", "The magnetic order is undecided, since the lowest states are too close to rank with confidence."]}, "run_times": {"this_property": ["r²SCAN single point with band energies, 13 runs (20 atoms, 256 k-points, spin-polarised): from 3.2 min (bands at 48 k-points) to 13 min (bands at 579 k-points) on 16 vCPUs, summing to 95 min.", "BoltzTraP2, band interpolation and Boltzmann transport, 5 runs (20 atoms): from 3 s (20 bands, 48 irreducible k-points) to 26 s (22 bands, 2,317 irreducible k-points) on 4 vCPUs (Intel Xeon), summing to 45 s.", "Together these used 25 vCPU-hours."]}}